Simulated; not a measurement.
{"formula": "Li2CuPa2S6", "space_group": "C2/m", "property": "refractive index and optical absorption", "method": {"name": "r²SCAN by independent particles, moved to HSE06's gap, without excitons, local fields, phonons or spin–orbit coupling", "program": "dft", "known_error": "We have no test on magnets, and in our tests on 54 other crystals with direct gaps over 1.2 eV, it missed the refractive index measured below the gap by 3% on average."}, "notes": ["Spin–orbit coupling, which is left out, splits a partly filled f shell, and may change the gap and this spectrum markedly.", "The onsets share the error of HSE06's gap. We have no test on such magnets, and in our tests on four magnetic dioxides of actinides HSE06 missed the measured gap by 0.3 eV on average.", "The remaining notes are on the crystal's structure and ground state.", "Few compounds of Pa have been made, so a missing competing phase is likelier than usual.", "A partly filled 5f shell has several states in r²SCAN, and a calculation can end in one that is up to 0.1 eV per atom above the lowest, with another gap and another ranking of the magnetic orders.", "r²SCAN puts the filled 5f levels of protactinium too high and the empty ones too low, so the real gap may be much wider than r²SCAN's.", "The ground state's two gaps alone don't show whether spin–orbit coupling has inverted the bands.", "With spin–orbit coupling a gap in r²SCAN is usually too narrow, unless the bands are inverted, so it needn't be nearer the real one than the gap without.", "r²SCAN can choose the wrong magnetic order, or give one to a crystal that really has none."], "caution": "Some of these results are doubtful; see the notes after them.", "structure": {"cell": {"a": 6.522, "b": 12.21, "c": 6.413, "beta": 107.08}, "sites": [["Li", "4g", 0, 0.1608, 0], ["Cu", "2c", 0, 0, 0.5], ["Pa", "4h", 0, 0.3442, 0.5], ["S", "4i", 0.2192, 0, 0.2801], ["S", "8j", 0.2477, 0.1884, 0.7482]], "relaxed_in": "r²SCAN", "starting_structure": "a calculated one from the Alexandria database"}, "values": {"refractive_index_at_long_wavelengths": 2.69, "electronic_permittivity": 7.22, "refractive_index_at_589_nm": 2.85, "refractive_index_at_589_nm_by_polarisation": {"perpendicular to the ab plane": 2.55, "along b": 2.63, "along a": 3.3}, "birefringence_at_long_wavelengths": 0.611, "birefringence_at_589_nm": 0.746, "abbe_number": null, "onset_of_direct_absorption_at_1_per_μm_eV": 1.32, "onset_above_band_gap_eV": 0.02, "onset_of_direct_absorption_at_10_per_μm_eV": 1.41, "direct_absorption_at_589_nm_per_μm": 5.0, "efficiency_of_an_ideal_solar_cell_0.5_μm_thick_by_direct_absorption_percent": 32.4}, "ground_state": {"method": "r²SCAN", "program": "dft", "energy_above_hull_meV_per_atom": 82, "magnetic_order": "antiferromagnetic"}, "notes_on_the_results": {"notes": ["Every transition is moved up by 0.76 eV, which makes the least direct gap 1.32 eV, as in HSE06. That is also its band gap, to within 0.02 eV.", "The transition across r²SCAN's least direct gap is forbidden or nearly so: its Kane energy 2|p|²/m is under 0.01 eV. No transition at that point up to 3.0 eV higher has a mean Kane energy of 1 eV. But absorption is strong just above that gap, so the transition across the least direct gap doesn't describe the edge.", "Some polarisation reaches 1 per μm at 1.32 eV, and at 1.40 eV all of them do, a spread of 0.08 eV. The first polarisation lies along b and the last at 30° from c, 90° apart.", "Up to 8 eV, the mean ε₂, smoothed by 0.1 eV, has 5 peaks, of which the lowest in energy and the most prominent are 4.2 at 1.5 eV, 3.6 at 2.5 eV, 5.7 at 4.5 eV and 5.4 at 6.1 eV.", "Light of 589 nm lies above the direct gap, so the index there is the real part of a complex one, which we haven't tested and which can change fast with the wavelength. The mean index doesn't rise from 656 nm to 486, where it is 2.57 and 2.55, so it has no Abbe number.", "Sunlight (AM1.5G) offers 35.8 mA/cm² above the band gap of 1.30 eV, of which a film 500 nm thick on a mirror, with no reflection at its front, absorbs 35.1. With only the radiative loss of a perfect absorber with that gap, a film's efficiency would be 32.4%. That is as uncertain as the absorption near the edge.", "The shift exceeds the gap that it corrects, so the strength of the absorption near the edge is uncertain. Where that absorption is strong, the index is uncertain too, even at long wavelengths. In a magnet one shift for all transitions is crude, and those within an ion's own shell, which colour many such crystals, are missing. With Pa, spin–orbit coupling could lower the edge by anything from almost nothing to about 1.2 eV, and no value from this spectrum is corrected for that. If p, d or f levels of Pa form a band edge, spin–orbit coupling mixes them, which can brighten a weak or forbidden transition, though not one that parity forbids, and can shrink the spread between polarisations. r²SCAN misplaces the f levels of Pa, so the transitions from or to them are unreliable.", "The remaining notes are on the crystal's structure and ground state.", "The ground state's moments on protactinium are the spins alone, without the orbital moments that spin–orbit coupling brings. The real moments on protactinium, and their order, may be quite different, or they may vanish.", "Against the structure on which the magnetic orders were first compared, the lowest one's relaxation strains the crystal by up to 2.0% and shifts atoms by up to 0.09 Å."]}, "run_times": {"this_property": ["HSE06 single point with band energies (22 atoms, 16 k-points, bands at 2 k-points, spin-polarised): 6.0 min on 16 vCPUs (Intel Xeon).", "PBEsol+U single point (22 atoms, 9 k-points, spin-polarised): 31 s on 4 vCPUs (Intel Xeon).", "HSE06 single point (22 atoms, 16 k-points, spin-polarised): 8.8 min on 16 vCPUs (Intel Xeon).", "r²SCAN single point with independent-particle optics, 2 runs (22 atoms, 90 k-points, spin-polarised): 49 s (1 k-point for the optics, 80 empty bands) and 50 min (140 empty bands, k·p interpolation between the k-points) on 16 vCPUs (Intel Xeon).", "Together these used 18 vCPU-hours."]}}